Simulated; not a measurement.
{"formula": "Li2PbThSe4", "space_group": "P2/m", "property": "Bader charges", "method": {"name": "r²SCAN+rVV10, with Bader's analysis of the density", "program": "our DFT code", "known_error": "In our tests on over 100 crystals, our DFT code's and VASP's mean charges of an element differed by 0.01 e in the median, and by about 0.3 e at most, in perchlorates, where our DFT code's match a calculation with all the electrons."}, "notes": ["Sites are numbered by element in the order of the structure's list, and are given only where an element's atoms differ by 0.05 e or more.", "A Bader charge is not an oxidation state: in a salt it's usually smaller, and in an alloy it also counts how the atoms share the space.", "Our own script averages the atoms' charges, and gives any maximum of the density on a bond between two like atoms of a non-metal or metalloid to those atoms.", "The values leave out spin–orbit coupling."], "caution": "The crystal's structure or ground state is in some doubt; see the notes after the results.", "values": {"mean_charges_e": {"Li": 0.91, "Pb": 0.94, "Th": 2.22, "Se": -1.24}, "charges_of_unlike_sites_e": {"Se1": -1.22, "Se2": -1.27}, "mean_basin_volumes_Å3": {"Li": 4.2, "Pb": 24.5, "Th": 22.0, "Se": 36.4}}, "structure": {"cell": {"a": 6.873, "b": 4.225, "c": 7.35, "beta": 110.06}, "sites": [["Li", "1a", 0, 0, 0], ["Li", "1f", 0, 0.5, 0.5], ["Pb", "1e", 0.5, 0.5, 0], ["Th", "1g", 0.5, 0, 0.5], ["Se", "2m", 0.2367, 0, 0.731], ["Se", "2n", 0.2395, 0.5, 0.2582]], "relaxed_in": "r²SCAN+rVV10", "starting_structure": "a calculated one from the Alexandria database"}, "ground_state": {"method": "r²SCAN+rVV10", "program": "our DFT code", "energy_above_hull_meV_per_atom": 39, "magnetic_order": "none"}, "repeats": [{"of": "Bader's analysis", "report": ["The program critic2 divided VASP's r²SCAN+rVV10 density of our DFT code's structure among the atoms by Bader's method.", "Bader charges, in e, as each element's mean: Li +0.91, Pb +0.93, Th +2.21 and Se −1.24.", "Where an element's atoms differ, their charges by site are: Se1 −1.21 and Se2 −1.27."]}], "notes_on_the_results": {"notes": ["The remaining notes are on the crystal's structure and ground state.", "Spin–orbit coupling narrows the gap in r²SCAN+rVV10 little, if at all. In our tests on such compounds of Pb, Bi or Po, that gap was typically 20 to 30% narrower than HSE06's, which may itself be too wide."]}, "run_times": {"this_property": ["Our DFT code, r²SCAN+rVV10 single point with Bader charges (8 atoms, 200 k-points): 35 s on 4 vCPUs (Intel Xeon)."]}}